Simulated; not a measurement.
{"material": "amorphous Si₄₇N₂₅H₁₉C₉ at 2.020 g/cm³", "nominal_atomic_percent": {"C": 9.0, "H": 19.0, "N": 25.0, "Si": 47.0}, "how_its_cells_were_made": "Learned potentials (NEPs) cooled 6 melts of about 114 atoms (starting temperature 3300 to 3900 K) at 7.1 to 8.6 K/ps, at the stated density. Of several coolings of each, the amorphous one of lowest energy was annealed by the learned potential PET-MAD. The amorphous ones were 3 from NEP89 and 3 from the NEP fitted to PBEsol. VASP, in r²SCAN+rVV10 without spin, then relaxed each glass's atoms at 0 K. Springs hindered gas molecules from forming while it was hot. The density is an input. So fast a quench leaves far more dangling bonds than a real film has, and the composition may really crystallise or unmix.", "cell": "Number 4 of 6. One cell's values scatter about the glass's.", "atoms_in_the_cell": {"C": 10, "H": 21, "N": 29, "Si": 53}, "structure": {"method": "A learned potential's quench, last relaxed in r²SCAN+rVV10 by our DFT code.", "cubic_cell_side_angstrom": 11.873, "positions_angstrom": {"C": [[6.73, 4.46, 3.63], [5.31, 7.13, 4.33], [9.51, 2.46, 10.34], [2.45, 8.21, 8.79], [7.66, 8.49, 6.22], [2.32, 7.06, 4.37], [7.04, 10.19, 8.69], [5.31, 8.08, 8.66], [7.8, 11.82, 5.93], [6.93, 1.22, 8.84]], "H": [[4.98, 8.73, 11.1], [2.98, 3.4, 5.75], [7.59, 0.16, 3.0], [8.04, 4.67, 10.94], [11.68, 4.52, 6.58], [9.51, 4.67, 3.31], [0.28, 11.16, 9.55], [0.29, 0.87, 2.3], [1.18, 4.7, 3.48], [10.37, 11.52, 6.96], [4.55, 2.32, 10.05], [10.03, 0.05, 3.12], [6.04, 5.48, 8.78], [11.21, 8.47, 9.7], [11.34, 10.01, 3.12], [10.2, 1.21, 5.14], [2.14, 1.61, 0.89], [3.8, 4.21, 0.17], [9.52, 9.49, 8.26], [0.91, 4.1, 8.69], [9.29, 6.23, 6.46]], "N": [[8.11, 4.08, 8.31], [8.71, 9.06, 10.72], [9.62, 11.54, 9.85], [6.67, 8.32, 2.09], [6.78, 7.02, 11.13], [3.78, 6.6, 10.92], [5.21, 6.03, 1.45], [11.2, 10.02, 11.72], [9.78, 6.64, 10.92], [11.44, 6.39, 8.42], [6.91, 5.64, 6.3], [3.84, 9.29, 2.52], [8.1, 7.17, 8.54], [11.14, 5.73, 1.26], [2.37, 9.11, 11.39], [3.8, 4.69, 3.47], [1.76, 10.9, 1.11], [8.24, 6.96, 3.94], [9.46, 8.21, 1.45], [8.57, 9.77, 3.71], [0.59, 8.22, 1.56], [9.24, 2.03, 7.45], [5.9, 10.05, 4.5], [8.14, 5.94, 1.43], [6.72, 2.69, 6.17], [11.74, 0.88, 11.58], [2.27, 5.94, 1.44], [0.84, 6.79, 11.03], [8.73, 10.87, 1.04]], "Si": [[3.75, 5.64, 0.53], [1.04, 0.63, 1.05], [8.79, 11.21, 2.74], [9.56, 9.53, 0.32], [5.26, 5.55, 3.14], [3.38, 10.15, 1.0], [6.66, 11.61, 7.54], [11.16, 2.48, 11.22], [2.79, 10.0, 9.63], [3.8, 6.7, 5.53], [5.32, 9.89, 9.63], [2.33, 5.58, 3.17], [0.87, 9.54, 0.47], [11.56, 4.67, 8.05], [2.58, 8.91, 3.86], [10.8, 3.94, 1.18], [11.28, 7.03, 10.04], [11.18, 11.4, 10.62], [3.8, 8.0, 7.54], [6.67, 6.87, 1.03], [7.03, 2.24, 0.77], [3.96, 4.39, 5.24], [6.28, 4.21, 5.45], [5.02, 11.23, 5.64], [7.14, 2.63, 3.07], [7.0, 7.04, 5.2], [7.51, 0.04, 0.27], [0.44, 7.12, 4.91], [8.3, 8.32, 2.8], [8.42, 0.93, 10.1], [3.1, 9.81, 6.05], [5.35, 11.24, 11.54], [9.51, 0.71, 6.36], [0.37, 8.83, 3.24], [6.91, 8.52, 7.91], [5.23, 7.4, 10.38], [0.74, 6.61, 0.91], [7.3, 5.53, 7.99], [6.56, 1.28, 5.04], [5.39, 8.78, 3.3], [9.22, 7.63, 6.98], [8.74, 3.62, 11.71], [5.74, 1.49, 10.41], [9.67, 3.29, 8.62], [7.56, 10.06, 5.1], [2.34, 7.52, 10.48], [8.75, 10.13, 9.38], [8.33, 7.42, 10.35], [9.68, 6.57, 0.82], [1.32, 9.38, 7.74], [8.24, 5.42, 3.13], [7.56, 2.53, 7.65], [11.59, 7.7, 7.13]]}}, "density": {"method": "It's an input.", "g_per_cm3": 2.02}, "pressure": {"method": "The static pressure at that density, in r²SCAN+rVV10 by our DFT code.", "known_error": "It was within 1.5 GPa of VASP's in 19 films. It depends on the quench, and isn't a prediction of a deposited film's stress.", "gpa": -4.7}, "thermal_conductivity": {"method": "Calculated by the harmonic theory of Allen and Feldman, in r²SCAN+rVV10 without spin, by our plane-wave PAW DFT code. That relaxed the cell's atoms again at its volume, to 0.003 eV/Å, and found its force constants by perturbation theory, at 500 eV and the k-point (¼, ¼, ¼). They were interpolated to 4×4×4 wavevectors, with the long-ranged forces of the Born charges. A mode's diffusivity sums its couplings to the others by the heat flux, and we gave that sum's delta function a Gaussian's standard deviation of 1.5 meV, which is four spacings of the lower half of the modes. The modes have Bose–Einstein statistics, and the structure is frozen at every temperature. Anharmonicity, the long free paths of sound waves, any electrons' heat and a film's interfaces are left out.", "known_error": "It failed its check, and can read far too low. For 17 films of silicon nitride, silicon and carbon at room temperature, it gave a median 0.7 of the measured value, and 0.4 to 1.0 for eight in ten. It told them apart no better than one constant does. Hydrogenated silicon came out at a third of the measured value, and a bulk diamond-like carbon at under a tenth. Three carbon films read 0.8 to 1.5 at room temperature, and 0.4 to 0.9 at 100 K.", "cautions": ["Some of these results are doubtful; see the notes after them."], "at_300_k_w_per_m_k": 0.67, "along_x_y_and_z_at_300_k_w_per_m_k": [0.666, 0.56, 0.784], "by_temperature_w_per_m_k": {"100 K": 0.307, "150 K": 0.447, "200 K": 0.546, "250 K": 0.618, "300 K": 0.67, "400 K": 0.738, "500 K": 0.778, "600 K": 0.803}, "notes_on_the_results": {"cautions": ["In this cell, halving or doubling the Gaussian changes the value at 100 K by 11%."]}}, "dielectric_response": {"method": "Perturbation theory in r²SCAN+rVV10 by our DFT code, on a shifted 2×2×2 mesh, with the ions' part from the harmonic modes at Γ. One soft mode can dominate that part in a cell.", "known_error": "These weren't checked against measurements, and defect levels in a quenched cell's gap can inflate them. In 16 cells the electronic constant was a median 7% above that of a method in VASP, and the static one 11%.", "electronic_dielectric_constant": 6.08, "static_dielectric_constant": 9.93, "mean_born_charges_e": {"C": -2.26, "H": -0.49, "N": -2.7, "Si": 2.1}}, "notes_on_the_results": {"remarks": ["The cells that count have small voids, as 2% of their volume lies over 2.5 Å from any atom."]}, "run_times": ["r²SCAN+rVV10 relaxation, perturbation theory with a field and Allen–Feldman sums in our DFT code (113 atoms): 867 s on 16 vCPUs (AMD EPYC)."]}